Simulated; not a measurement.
{"formula": "CuMgFeF6", "space_group": "P4_2nm", "property": "electric field gradients and quadrupole couplings", "method": {"name": "r²SCAN+U (U = 2.5 eV on Fe)", "program": "dft", "known_error": "In our tests on 74 crystals, none a known magnet or with a U, 83 quadrupole couplings lay typically 10% from the measured ones, but small ones can be far off, and in four salts with nearly degenerate d orbitals Fe's Mössbauer splittings were mostly 1.6 to 3 times too large."}, "notes": ["The gradients are for atoms at rest. Vzz is the tensor's principal value of largest size. A coupling is the size of eQVzz/h, for the isotope's tabulated quadrupole moment Q (Stone, IAEA, INDC(NDS)-0833, 2021). A site's number counts its element's sites in the structure's order.", "The gradients are those of the magnetic state, whose order, uneven filling of the orbitals or slight distortion can give a site a gradient or an asymmetry that the structure's symmetry forbids. Where it makes a site's atoms differ, the largest is given. An NQR line leaves out the hyperfine field of that order, which would split it.", "The remaining notes are on the crystal's structure and ground state.", "r²SCAN+U can choose the wrong magnetic order, or give one to a crystal that really has none."], "caution": "Some of these results are doubtful; see the notes after them.", "structure": {"cell": {"a": 4.622, "c": 9.605}, "sites": [["Cu", "2a", 0, 0, 0], ["Mg", "2a", 0, 0, 0.3345], ["Fe", "2a", 0, 0, 0.6681], ["F", "4c", 0.202, 0.202, 0.4963], ["F", "4c", 0.1976, 0.1976, 0.1752], ["F", "4c", 0.2028, 0.2028, 0.8326]], "relaxed_in": "r²SCAN+U (U = 2.5 eV on Fe)", "starting_structure": "a calculated one from the Alexandria database"}, "values": {"sites": {"Cu": {"Vzz_1e21_V_per_m2": 23.7, "asymmetry": 0.23, "Vzz_axis": "at right angles to c (towards a neighbouring F)", "isotope": "63Cu", "quadrupole_coupling_size_MHz": 126, "highest_NQR_line_MHz": 63.7}, "Mg": {"Vzz_1e21_V_per_m2": -1.26, "asymmetry": 0.74, "isotope": "25Mg", "quadrupole_coupling_size_MHz": 6.06, "highest_NQR_line_MHz": 1.67}, "Fe": {"Vzz_1e21_V_per_m2": 13.8, "asymmetry": 0.07}, "F1": {"Vzz_1e21_V_per_m2": 8.11, "asymmetry": 0.9}, "F2": {"Vzz_1e21_V_per_m2": -6.33, "asymmetry": 0.59}, "F3": {"Vzz_1e21_V_per_m2": -6.24, "asymmetry": 0.03}}}, "ground_state": {"method": "r²SCAN+U", "program": "dft", "energy_above_hull_meV_per_atom": 32, "magnetic_order": "antiferromagnetic"}, "notes_on_the_results": {"notes": ["By Löwdin's projections, Cu's d orbitals hold 9.28 electrons, and dxy + dx²−y² − (dxz + dyz)/2 − dz² is +0.67, with z along the axis of Vzz. These counts move charge from anions to cations, so they compare only between sites with like neighbours, and to about 0.03 electron. A positive imbalance makes Vzz more positive, but uneven p orbitals, which aren't counted, often outweigh it.", "Where the asymmetry is near 1, Vzz's sign and axis say little.", "The remaining notes are on the crystal's structure and ground state.", "The electrons with a U may settle in several states, and this is the lowest that a search found in this cell.", "The crystal has moments on Cu, which has no U, and in our tests on such compounds so narrow a gap in r²SCAN+U was typically a seventh of HSE06's."]}, "run_times": {"this_property": ["r²SCAN+U single point with electric field gradients (36 atoms, 100 k-points, spin-polarised): 32 s on 16 vCPUs (AMD EPYC).", "r²SCAN+U single point (36 atoms, 100 k-points, spin-polarised): 42 s on 16 vCPUs (AMD EPYC).", "Together these used 20 vCPU-minutes."]}}